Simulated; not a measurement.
{"property": "core-level binding energies and their shifts (XPS)", "surface": "bare RuAl(110)", "species": "SiH2(NMe2)2 (bis(dimethylamino)silane), adsorbed whole. 2 of its N are each bonded to 1 Ru of the surface; its Si is bonded to 2 Ru of the surface.", "structure_from": "r²SCAN+rVV10 in our DFT code relaxed it, after a search with a learned potential. It's the lowest structure found in which the adsorbate stays whole, but the search also met a lower product of a reaction. In that functional it lies at -1.94 eV from the clean slab and the free adsorbate.", "series": ["Core levels after adsorption of the dimethylaminosilanes on bare RuAl(110), changing the number of amino groups", "Core levels after adsorption of the disubstituted silanes, SiH2X2, on bare RuAl(110), changing the group X", "Core levels after adsorption of SiH2(NMe2)2 on bare silicides and aluminides, changing the compound"], "slab": "The slab was cut from the bulk crystal, with 4 atomic layers. The lowest 2 are held at the bulk's places. Here its cell has 32 Ru, 32 Al, Si, 14 H, 4 C and 2 N in all, on 1.00 nm², which makes 1.00 of the added species per nm².", "definition": "A binding energy is the energy that takes one electron out of that atom's core shell, with the other electrons relaxed and the nuclei held, as in the main line of an X-ray photoelectron spectrum (XPS). It counts from the Fermi level. For a shift from a gas, the clean face's work function is added. A shift is this line less the other, so that a positive one is a higher binding energy. Its initial-state part is the change in the depth of the shell's Kohn–Sham level without a hole, and its final-state part is the rest, which is negative where the hole is better screened. Satellites, multiplets and vibrations are left out.", "method": "Plane-wave PAW DFT in VASP 6.6.1, in r²SCAN, RPBE and PBEsol, all on that one structure, with a cutoff of 450 eV, real-space projectors, Gaussian smearing of 0.15 eV, a Γ-centred 3×3 mesh, and the Coulomb kernel cut off across the vacuum. The PAW files are Ru, Al_GW, Si_GW, H, C and N_GW. Each energy is the difference of two self-consistent total energies, with and without the hole (ΔSCF). The hole is spherical and has no spin, and the rest of the core is frozen. The runs have no spin. The electron goes to the Fermi level. Our own classical correction, for a charge and its mirror image with the calculated dipole, takes out the repulsion of the hole's periodic images. Charges are Bader's, from critic2, and count the hole's own. They're only a rough guide to a shift, since a hole makes its atom's basin swell, and the border between two atoms of one element moves easily. So a species' gain of Bader electrons overstates what the hole draws from the slab, most of all where its atom is bonded to the surface. A bond here is a distance within about 0.4 Å of the sum of two covalent radii.", "scale": "The calculation gives only differences, so each functional is made to match one measured line of each element, which no shift depends on: Si 2p3/2 at 107.1 eV in SiH4 gas (our estimate from the 107.3 eV that Ozaki et al., 2016 give for Si 2p, which we take for the doublet's centre); N 1s at 405.52 eV in NH3 gas (as given by Jana and Herbert, 2023); C 1s at 290.84 eV in CH4 gas (as given by Wang and Chong, 2025); Ru 3d5/2 at 280 eV from the Fermi level in ruthenium (as given by the X-Ray Data Booklet); Al 2p3/2 at 72.7 eV from the Fermi level in aluminium (as given by Preobrajenski et al., 2021).", "known_errors": "Our lab check was on faces of metals, clean and with atoms or small molecules. r²SCAN missed 19 measured shifts of the substrate's own top atoms by 0.07 eV on average, or 20% of their mean size (RPBE by 0.06 eV and PBEsol by 0.06 eV), and by 0.1 at most, and had the right sign in 15 of the 15 of 0.2 eV or more. It missed 34 binding energies by 0.20 eV on average, or 0.05% (RPBE by 0.26 eV and PBEsol by 0.27 eV), and by 0.7 at most. In a change of those from one species or surface to another it missed by 0.29 eV, or 23% of the changes' mean size. That met our own marks. It had no case like this one, with such a species on this sort of substrate, so these values' errors may be larger. The scale of Ru and Al is set in a metallic crystal, and carries over to other materials less well. On such scales r²SCAN's binding energies of gases were off from measurements by -0.1 to +0.1 eV for Sn, -1.2 to -0.3 eV for Ti, -1.1 to -0.3 eV for Cr, +0.3 to +0.4 eV for Fe and +0.2 to +0.9 eV for Co (at most 0.3%), and no other element was tested. A distance between such a line and another element's has that error too, and shifts between like compounds should be surer. On the molecules by which we chose the PAW files, r²SCAN's shifts differed on average from those of all-electron PySCF, whose whole core relaxes, by 0.18 eV for Si (7%; 6 molecules; 0.11 eV in the final-state part alone), 0.04 eV for N (1%; 8 molecules; 0.02 eV in the final-state part alone), 0.05 eV for C (1%; 10 molecules; 0.03 eV in the final-state part alone), 0.34 eV for Ru (5%; 3 molecules; 0.07 eV in the final-state part alone) and 0.15 eV for Al (6%; 6 molecules; 0.09 eV in the final-state part alone). In tests on Al, Cu or Ru, a line moved by 0.02 eV on average and 0.07 at most with the holes twice as far apart, at the same coverage (6 holes, in PBEsol); by 0.01 eV on average and 0.02 at most with a finer k-mesh (6 holes, in PBEsol); by 0.04 eV on average and 0.14 at most with a cutoff of 600 eV and exact projectors (6 holes, in r²SCAN). At the top of a tall species the holes' distance moved one by 0.11 eV. No thicker slab of a metal was tested. No shift of a surface species from a free molecule was checked against measurements, and such a one also has the error of the face's vacuum level. The lines are for this coverage, and include the field of the species in the other cells. In three PBEsol tests outside metals, a quarter of the coverage moved a line by 0.14 to 0.37 eV, or 14 to 27% of the species' change to the vacuum level. A line also depends on its structure: bonds 0.02 Å shorter moved one molecule's Hf 4f by 0.22 eV.", "substrate": {"about": "Its own lines are of a hole in a supercell of 128 atoms of the bulk crystal, at the slab's calculated lattice. The scales' crystals have lattices of their own, so even a pure metal's line can differ a little from the one that sets its scale.", "binding_energy_eV": {"Ru 3d5/2": {"r²SCAN": 278.67, "RPBE": 278.71, "PBEsol": 278.68}, "Al 2p3/2": {"r²SCAN": 71.62, "RPBE": 71.71, "PBEsol": 71.67}}, "clean_face's_work_function_eV": {"r²SCAN": 4.75, "RPBE": 4.58, "PBEsol": 4.8}, "work_function_with_the_species_in_r²SCAN_eV": 3.96}, "lines": [{"line": "Si 2p3/2", "atom": "Si1", "which_is": "Si in SiH2(NMe2)2, bonded to 2 H and 2 N, and to 2 Ru of the surface", "atoms_like_it_with_itself": 1, "bond_lengths_ang": {"H": [1.5, 1.5], "N": [1.9, 1.9], "surface Ru": [2.62, 2.62]}, "height_over_the_clean_face's_outermost_heavy_atom_ang": 2.3, "binding_energy_eV": {"r²SCAN": 99.99, "RPBE": 100.02, "PBEsol": 100.01}, "shifts": [{"from": "free SiH2(NMe2)2's Si bonded to 2 H and 2 N", "eV": {"r²SCAN": -1.6, "RPBE": -1.66, "PBEsol": -1.48}, "initial-state_part_in_r²SCAN_eV": 1.09, "final-state_part_in_r²SCAN_eV": -2.69}], "in_r²SCAN": {"bader_charge_without_and_with_the_hole_e": [2.26, 1.52], "species'_gain_of_bader_electrons_with_the_hole": 0.9, "correction_for_the_hole's_images_already_included_eV": -0.02}}, {"line": "N 1s", "atom": "N2", "which_is": "N in SiH2(NMe2)2, bonded to 2 C and Si, and to Ru of the surface", "atoms_like_it_with_itself": 2, "bond_lengths_ang": {"C": [1.46, 1.46], "Si": [1.9], "surface Ru": [2.17]}, "height_over_the_clean_face's_outermost_heavy_atom_ang": 2.4, "binding_energy_eV": {"r²SCAN": 398.23, "RPBE": 398.3, "PBEsol": 398.46}, "shifts": [{"from": "free SiH2(NMe2)2's N bonded to 2 C and Si", "eV": {"r²SCAN": -1.01, "RPBE": -1.06, "PBEsol": -0.9}, "initial-state_part_in_r²SCAN_eV": 1.78, "final-state_part_in_r²SCAN_eV": -2.79}], "in_r²SCAN": {"bader_charge_without_and_with_the_hole_e": [-1.36, -1.27], "species'_gain_of_bader_electrons_with_the_hole": 0.61, "correction_for_the_hole's_images_already_included_eV": -0.03}}, {"line": "C 1s", "atom": "C3", "which_is": "C in SiH2(NMe2)2, bonded to 3 H and N", "atoms_like_it_with_itself": 4, "bond_lengths_ang": {"H": [1.09, 1.1, 1.1], "N": [1.46]}, "height_over_the_clean_face's_outermost_heavy_atom_ang": 2.9, "binding_energy_eV": {"r²SCAN": 285.12, "RPBE": 285.12, "PBEsol": 285.08}, "shifts": [{"from": "free SiH2(NMe2)2's C bonded to 3 H and N", "eV": {"r²SCAN": -1.39, "RPBE": -1.48, "PBEsol": -1.35}, "initial-state_part_in_r²SCAN_eV": 0.88, "final-state_part_in_r²SCAN_eV": -2.27}], "in_r²SCAN": {"bader_charge_without_and_with_the_hole_e": [0.3, -0.8], "species'_gain_of_bader_electrons_with_the_hole": 0.5, "correction_for_the_hole's_images_already_included_eV": -0.05}}, {"line": "Ru 3d5/2", "atom": "Ru4", "which_is": "surface Ru bonded to 6 Al and 4 Ru, and to N and Si of the species", "atoms_like_it_with_itself": 2, "bond_lengths_ang": {"Al": [2.58, 2.59, 2.59, 2.6, 2.7, 2.75], "Ru": [2.91, 3.11, 3.11, 3.14], "species N": [2.17], "species Si": [2.62]}, "height_over_the_clean_face's_outermost_heavy_atom_ang": 0.2, "binding_energy_eV": {"r²SCAN": 279.02, "RPBE": 279.03, "PBEsol": 279.01}, "shifts": [{"from": "the substrate's own line", "eV": {"r²SCAN": 0.36, "RPBE": 0.32, "PBEsol": 0.32}, "initial-state_part_in_r²SCAN_eV": 0.43, "final-state_part_in_r²SCAN_eV": -0.07}], "in_r²SCAN": {"bader_charge_without_and_with_the_hole_e": [-1.45, -1.33], "correction_for_the_hole's_images_already_included_eV": 0.0}}], "agreement_of_the_functionals": {"shifts_whose_sign_they_agree_on": 4, "shifts_whose_sign_they_disagree_on": 0, "their_mean_span": "0.13 eV, or 12% of the shifts' mean size"}, "clean_face's_top_atoms'_binding_energies_in_r²SCAN_eV": ["Ru bonded to 6 Al and 4 Ru, 0.0 Å deep: 278.53", "Ru bonded to 8 Al and 6 Ru, 2.1 Å deep: 278.81"], "structure": {"about": "In Å, with z along the outward normal. The atoms with lines are numbered, and the rest of the species and the slab's nearest atoms follow.", "cell_ang": [[11.907, 0.0, 0.0], [-5.954, 8.42, 0.0], [0.0, 0.0, 21.0]], "atoms": ["Si1 0.00 0.00 0.00", "N2 -1.90 0.11 0.03", "C3 2.46 -1.34 0.60", "Ru4 1.56 -0.02 -2.11", "H 0.08 1.33 0.69", "H -0.08 -1.33 0.69", "C 2.62 1.02 0.63", "N 1.90 -0.11 0.03", "H 2.17 1.97 0.33", "H 2.59 0.95 1.72", "H 3.67 1.01 0.31", "H 2.40 -1.30 1.70", "H 1.91 -2.21 0.26", "H 3.51 -1.45 0.32", "C -2.46 1.34 0.61", "C -2.62 -1.02 0.63", "H -2.40 1.30 1.70", "H -1.91 2.21 0.26", "H -3.51 1.45 0.32", "H -2.17 -1.97 0.33", "H -3.67 -1.02 0.31", "H -2.59 -0.95 1.72", "Ru -1.56 0.02 -2.11", "Al 3.00 -2.14 -2.39", "Al 2.99 2.13 -2.39", "Al -0.02 -2.06 -2.33", "Al 0.02 2.07 -2.33", "Al 2.96 0.00 -4.41", "Al 0.00 0.00 -4.38", "Al 2.97 6.30 -2.39", "Al 2.96 -6.27 -2.39", "Ru 4.46 0.00 -2.35", "Ru 1.49 8.43 -2.35", "Ru 1.48 -2.09 -4.43", "Ru 1.48 2.09 -4.43", "Ru 1.46 -4.20 -2.37", "Ru 4.49 -4.21 -2.37", "Ru 4.48 4.21 -2.36", "Ru 1.48 4.21 -2.36"]}, "run_times": ["the ground state of a slab in VASP, in PBEsol and then RPBE and then r²SCAN (85 atoms): 1,389 s on 16 vCPUs (AMD EPYC).", "a core hole of a slab in VASP, in PBEsol and then RPBE and then r²SCAN, 4 runs (85 atoms): 795 to 1,508 s each on 16 vCPUs (AMD EPYC, Intel Xeon)."]}